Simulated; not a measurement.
{"formula": "AgTeSe3", "space_group": "C2/m", "property": "Seebeck coefficient against doping and temperature", "of": {"carriers": "electrons"}, "method": {"name": "Boltzmann equation at a constant relaxation time, on HSE06's bands with spin–orbit coupling, as our own script fitted them to its levels and r²SCAN's", "program": "The DFT code and BoltzTraP2 26.3.1", "known_error": "In our tests on five undoped semimetals at 300 K, it had the wrong sign in two, and missed the measured coefficients by 8 to 79 μV/K, while it gave another, Fe₂VAl, a false gap of about 1 eV. In later tests with the DFT code on ScAs and WSi₂, whose bands overlap by over 1 eV, it had the right signs, and missed their small coefficients by up to 7 μV/K. In our tests on 16 doped crystals with gaps under 1 eV in r²SCAN, it missed 66 measured coefficients by 20 μV/K in the median, and nine in ten by under 70."}, "notes": ["BoltzTraP2 interpolated the bands from 550 k-points that symmetry leaves distinct, and misses further points near the edges by about 4 meV.", "The undoped values hang on the gap, and the coefficient above all on the assumption that electrons and holes have the same relaxation time.", "Each mass is that of one parabolic band with as many electrons and the same conductivity or Seebeck coefficient. Those are of the electrons alone, and count the undoped crystal's own among them.", "The values without an axis are for grains of all orientations side by side. In so low a symmetry the axes are the conductivity's principal ones, which are found anew at each doping and temperature.", "While one sign of carrier conducts, the coefficient depends on how the relaxation time changes with energy, and not on its length. The second set of values has scattering in proportion to the density of states, which in doped crystals missed measurements by more, nearly always falling short, and sometimes had the wrong sign.", "Doping only moves the Fermi level in the static crystal's bands, which is crude at 10²¹ per cm³. Phonon drag and polarons are left out, and whether the crystal can be so doped or so heated isn't calculated.", "The remaining notes are on the crystal's structure and ground state.", "r²SCAN+rVV10 puts Cu's and Ag's filled d levels too high, so such a compound's gap is typically 0.6 to 1.1 eV too narrow, and can close."], "caution": "Some of these results are doubtful; see the notes after them.", "structure": {"cell": {"a": 15.283, "b": 3.945, "c": 9.763, "beta": 120.17}, "sites": [["Ag", "4i", 0.1723, 0, 0.0653], ["Te", "4i", 0.134, 0, 0.5101], ["Se", "4i", 0.3438, 0, 0.687], ["Se", "4i", 0.3596, 0, 0.2853], ["Se", "4i", 0.4618, 0, 0.0834]], "relaxed_in": "r²SCAN+rVV10", "starting_structure": "a calculated one from the Alexandria database"}, "values": {"net_doping_per_cm3": [1e+18, 1e+19, 1e+20, 1e+21], "seebeck_coefficient_microvolt_per_K": {"300 K": [-283, -166, -71, -16], "600 K": [-119, -185, -127, -34], "900 K": [-95, -120, -157, -55]}, "seebeck_coefficient_with_scattering_by_density_of_states_microvolt_per_K": {"300 K": [-265, -108, -13, 34], "600 K": [-170, -149, -41, 29], "900 K": [-124, -122, -72, 21]}, "seebeck_coefficient_by_axis_microvolt_per_K": {"best conducting": {"300 K": [-246, -165, -77, -14], "600 K": [-34, -146, -138, -30], "900 K": [-23, -58, -158, -47]}, "second": {"300 K": [-324, -167, -65, -13], "600 K": [-244, -230, -115, -33], "900 K": [-215, -213, -153, -55]}, "third": {"300 K": [-310, -164, -68, -32], "600 K": [-224, -223, -120, -59], "900 K": [-208, -208, -163, -87]}}, "conductivity_over_relaxation_time_1e18_per_ohm_m_s": {"300 K": [0.18, 1.4, 11, 45], "600 K": [1.2, 1.8, 9.7, 43], "900 K": [3.5, 3.8, 8.8, 41]}, "conductivity_over_relaxation_time_by_axis_1e18_per_ohm_m_s": {"best conducting": {"300 K": [0.27, 2.0, 16, 86], "600 K": [2.2, 2.8, 15, 80], "900 K": [6.5, 6.7, 14, 72]}, "second": {"300 K": [0.2, 1.6, 12, 32], "600 K": [1.1, 1.8, 10, 34], "900 K": [2.9, 3.3, 8.8, 33]}, "third": {"300 K": [0.075, 0.59, 4.4, 16], "600 K": [0.43, 0.68, 3.9, 16], "900 K": [1.1, 1.3, 3.4, 17]}}, "undoped_seebeck_coefficient_microvolt_per_K": {"300 K": -140, "600 K": -106, "900 K": -92}, "undoped_seebeck_coefficient_with_scattering_by_density_of_states_microvolt_per_K": {"300 K": -288, "600 K": -171, "900 K": -124}, "undoped_seebeck_coefficient_by_axis_microvolt_per_K": {"best conducting": {"300 K": -15, "600 K": -15, "900 K": -18}, "second": {"300 K": -327, "600 K": -243, "900 K": -216}, "third": {"300 K": -287, "600 K": -222, "900 K": -208}}, "undoped_conductivity_over_relaxation_time_1e18_per_ohm_m_s": {"300 K": 0.091, "600 K": 1.2, "900 K": 3.5}, "undoped_conductivity_over_relaxation_time_by_axis_1e18_per_ohm_m_s": {"best conducting": {"300 K": 0.16, "600 K": 2.1, "900 K": 6.5}, "second": {"300 K": 0.081, "600 K": 1.1, "900 K": 2.8}, "third": {"300 K": 0.032, "600 K": 0.41, "900 K": 1.1}}, "undoped_carriers_of_each_sign_per_cm3": {"300 K": 4.3e+17, "600 K": 7.3e+18, "900 K": 2.7e+19}, "fermi_level_above_the_conduction_band_bottom_eV": {"300 K": [-0.03, 0.04, 0.18, 0.47], "600 K": [-0.03, 0.0, 0.15, 0.46], "900 K": [-0.02, 0.0, 0.11, 0.44]}, "conductivity_mass_in_electron_masses": {"300 K": [0.19, 0.2, 0.27, 0.63], "600 K": [0.24, 0.24, 0.29, 0.65], "900 K": [0.3, 0.3, 0.34, 0.69]}, "seebeck_mass_in_electron_masses": {"300 K": [0.32, 0.33, 0.53, 0.54], "600 K": [0.41, 0.42, 0.53, 0.57], "900 K": [0.5, 0.51, 0.55, 0.62]}, "highest_power_factor_over_relaxation_time_1e10_W_per_m_K2_s": {"300 K": 5.4, "600 K": 16, "900 K": 24}, "doping_at_that_power_factor_per_cm3": {"300 K": 1e+20, "600 K": 1e+20, "900 K": 2e+20}, "seebeck_coefficient_at_that_power_factor_microvolt_per_K": {"300 K": -66, "600 K": -116, "900 K": -130}, "with_a_coefficient_of_at_least_100_microvolt_per_K": {"highest_power_factor_over_relaxation_time_1e10_W_per_m_K2_s": {"300 K": 4.4}, "doping_at_that_power_factor_per_cm3": {"300 K": 3e+19}, "seebeck_coefficient_at_that_power_factor_microvolt_per_K": {"300 K": -101}}, "gap_of_these_bands_eV": 0.16}, "ground_state": {"method": "r²SCAN+rVV10", "program": "dft", "energy_above_hull_meV_per_atom": 76, "magnetic_order": "none"}, "notes_on_the_results": {"notes": ["The bands are r²SCAN's, corrected by a fit to HSE06's own levels at 65 k-points. Near the edges the fit misses a point that is left out of it by about 14 meV, on average.", "The bands have a gap of 0.16 eV, against an overlap of 0.09 eV in r²SCAN with spin–orbit coupling. HSE06 was made self-consistent on a thin k-mesh, which can widen a narrow gap by about 0.05 eV.", "Within 0.3 eV of their bottom, the conduction bands have minima at a point near k = (0.43, 0, 0.19) (2 valleys) and at a point near k = (0.87, 0, −0.52) (2 valleys, 0.14 eV higher). Here k is in the reciprocal axes of the conventional cell. Valleys with a barrier of under 15 meV between them count as one.", "If the real crystal has a gap, even HSE06 may leave it too narrow or closed, since the structure was relaxed without one, which can move the bonds that set it.", "The undoped crystal's own electrons and holes change the coefficient by 10 μV/K or more up to 10¹⁸ per cm³ at 300 K, up to 10¹⁹ at 600 K and up to 10²⁰ at 900 K, and the second set's often at heavier doping and lower temperature too. Those values hang on the gap, and on giving electrons and holes the same relaxation time.", "The highest power factor is sought among the dopings of 10¹⁷ to 10²¹ per cm³ that give the coefficient the carriers' own sign, and leave the Fermi level within 0.5 eV of the gap. At 300 K its coefficient is under 100 μV/K in size, so the carriers' own conduction of heat would leave a poor thermoelectric.", "The remaining notes are on the crystal's structure and ground state.", "The crystal's relaxation began in space group P-1 with 10 atoms in the primitive cell, and ended within 0.03 Å of the higher symmetry of space group C2/m."]}, "run_times": {"this_property": ["r²SCAN single point (10 atoms, 36 k-points): 17 s on 4 vCPUs (Intel Xeon).", "r²SCAN single point (10 atoms, 420 k-points): 18 s on 16 vCPUs (AMD EPYC).", "r²SCAN single point with band energies, 3 runs (10 atoms, 180 k-points): from 17 s (bands at 22 k-points) to 29 s (bands at 517 k-points) on 16 vCPUs (Intel Xeon), summing to 64 s.", "r²SCAN+SOC single point with band energies, 10 runs (10 atoms, 240 k-points): from 38 s (bands at 89 k-points) to 2.5 min (bands at 82 k-points) on 16 vCPUs, summing to 12 min.", "Gaussian-process model of a hybrid's correction to the bands, 5 runs: 1 to 2 s each on 4 vCPUs (AMD EPYC), summing to 9 s.", "HSE06+SOC single point with band energies, 5 runs (10 atoms, 20 k-points, light settings): from 1.9 min to 2.7 min (both of those: bands at 9 k-points) on 32 vCPUs (Intel Xeon), summing to 12 min.", "BoltzTraP2, band interpolation and Boltzmann transport (10 atoms, 7 bands, 550 irreducible k-points): 6 s on 4 vCPUs (AMD EPYC).", "BoltzTraP2, band interpolation and search for valleys (10 atoms, 7 bands, 550 irreducible k-points): 5 s on 4 vCPUs (AMD EPYC).", "Together these used 9.9 vCPU-hours."]}}